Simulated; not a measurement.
{"formula": "Ba2EuNbO6", "space_group": "Fm-3m", "property": "band gap and magnetic moments under pressure", "method": {"name": "r²SCAN, from cells of slightly less and more volume with the shape and atoms relaxed, at 0 K", "program": "dft", "known_error": "In our tests of r²SCAN on nine mostly stiff crystals without moments, the gap's dE/d ln V was on average 1.0 eV from the measured one and its dE/dP 7 meV per GPa, though a soft crystal's error per GPa can be many times that, and those tests say nothing of a magnet's slopes."}, "notes": ["The remaining notes are on the crystal's structure and ground state.", "A real form can lie above another if it is made at high pressure or temperature. DFT can also misrank two forms, as r²SCAN puts rutile above anatase, and hcp Co above bcc.", "r²SCAN puts Eu's filled 4f levels too high, which narrows the gap of a compound of divalent Eu or closes it, and its volume can be 5% too small. It also binds trivalent Eu too weakly, by about 0.6 eV for each Eu atom beyond its usual error, in our test against measurement.", "Beside the open 4f shell of trivalent Ce, Eu or Yb, the gap in r²SCAN usually opens at the 4f levels, and was 4 to 8 times too narrow in our tests on five oxides.", "r²SCAN can choose the wrong magnetic order, or give one to a crystal that really has none."], "caution": "Some of these results are doubtful; see the notes after them.", "structure": {"cell": {"a": 8.538}, "sites": [["Ba", "8c", 0.25, 0.25, 0.25], ["Eu", "4a", 0, 0, 0], ["Nb", "4b", 0.5, 0.5, 0.5], ["O", "24e", 0.2665, 0, 0]], "relaxed_in": "r²SCAN", "starting_structure": "a calculated one from the Materials Project"}, "values": {"gap_slope_with_pressure_meV_per_GPa": 8.7, "gap_slope_with_log_volume_eV": -1.23, "least_direct_gap_slope_with_log_volume_eV": -1.1, "log_moment_slope_with_log_volume": 0.13, "hydrostatic_bulk_modulus_GPa": 141}, "ground_state": {"method": "r²SCAN", "program": "dft", "energy_above_hull_meV_per_atom": 7, "band_gap_eV": 0.57, "magnetic_order": "ferromagnetic", "kind_of_order_is_decided_in_this_method": false}, "notes_on_the_results": {"notes": ["With 2% less and more volume (steps of 0.02 in ln V), and the shape and atoms relaxed, in the same magnetic order, the pressure changes by +2.94 and −2.68 GPa, which is a bulk modulus of 141 GPa.", "The r²SCAN gap changes by +22 meV when squeezed and by −27 meV when stretched, so dE/d ln V is −1.23 eV and dE/dP is 8.7 meV per GPa.", "The least direct gap changes by +20 meV when squeezed and by −24 meV when stretched, so its dE/d ln V is −1.10 eV and its dE/dP is 7.9 meV per GPa.", "The integral of the spin density's size, which is 0.63 μB per atom, changes by −0.25% when squeezed and by +0.29% when stretched, so d ln m/d ln V is 0.13. The net moment doesn't change.", "Its elastic constants didn't settle whether the structure is mechanically stable, and these results are for it with its symmetry kept.", "The remaining notes are on the crystal's structure and ground state.", "The crystal lies 7 meV per atom above another structure of this formula, one from the Materials Project in space group I4/m.", "Its Eu has a moment of about 6 μB, which marks it as trivalent, or nearly so. The real trivalent ion has no moment in its ground state, since its orbital moment, which is left out here, cancels its spin. r²SCAN also puts its one empty majority-spin 4f level at or just above the Fermi level, which closes any real gap or makes it far too narrow.", "The magnetic order is undecided, since the lowest states are too close to rank with confidence.", "The gap depends on the order: in r²SCAN and on the same k-points, another state, with opposed spins and no net moment, has a gap that is 0.06 eV wider.", "A distortion to a lower symmetry strains the crystal by up to 0.5% and shifts atoms by up to 0.01 Å, which is averaged out in the structure that is given."]}, "run_times": {"this_property": ["r²SCAN relaxation in a fixed cell, 5 runs (10 atoms, 6×6×6 k-mesh, spin-polarised): from 8 s (1 step) to 15 s (4 steps) on 16 vCPUs (AMD EPYC), summing to 65 s.", "r²SCAN single point with band energies, 3 runs (10 atoms, 6×6×6 k-mesh, bands at 36 k-points, spin-polarised): 27 to 28 s each on 4 vCPUs (AMD EPYC), summing to 82 s.", "Together these used 23 vCPU-minutes."]}}